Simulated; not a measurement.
{"formula": "Ta8CN7", "space_group": "Fm-3m", "property": "orbital make-up of the electronic states", "method": {"name": "r²SCAN, with Löwdin's projections of the states", "program": "our DFT code", "known_error": "In our tests on 61 crystals, our DFT code and VASP agreed within 0.05 eV on a centre and 1 point on a share nine times in ten, but another choice of orbitals often changes a share by 10 to 60% of itself, and typically moves a centre by 0.1 eV, or by 0.3 for an early metal's d and 0.7 for a metal's p."}, "notes": ["Our DFT code projects the states on free atoms' orbitals, made orthogonal by Löwdin's method, and our own script averages over energy, so counts and shares are approximate.", "A shell's centre is the mean energy of the middle 80% of its filled states, over all its element's atoms, and its marks are the means around their 10% and 90% points. Its count includes its share of the bonds, so a formally empty shell has one too.", "What a shell has below the lowest energy that is counted, as in the 2s bands of N, O and F, is left out, so its count can be short.", "Energies are from the Fermi level, and states are counted down to −12 eV. A shell may have gaps between its marks, so its centre is a mean and needn't be a level. Weight in a distant band can pull a mark far out, and the centre too.", "Densities of states are of both spins, and are converged to about 5%, except beside narrow peaks and in dips. Those at the Fermi level are averaged over about 0.1 eV, so beside a steep edge they take in its tail.", "The rest of the states lies in shells that aren't named, such as most elements' outer s, or in no orbital, as between the atoms. Most metals' empty p shells aren't projected on, so their neighbours' counts and shares take in part of that weight.", "These states are calculated without spin–orbit coupling, which would split Ta 5d."], "structure": {"cell": {"a": 8.817}, "sites": [["Ta", "8c", 0.25, 0.25, 0.25], ["Ta", "24e", 0.2426, 0, 0], ["C", "4a", 0, 0, 0], ["N", "4b", 0.5, 0.5, 0.5], ["N", "24d", 0, 0.25, 0.25]], "relaxed_in": "r²SCAN", "starting_structure": "an ordered model of a disordered alloy, made by putting other elements into a structure from the Materials Project or the Crystallography Open Database and relaxing it with the learned potential PET-OMat"}, "values": {"filled_shells": {"Ta 5d": {"electrons_per_atom": 3.3, "centre_eV": -4.91, "lower_mark_eV": -8.5, "upper_mark_eV": -0.7}, "C 2p": {"electrons_per_atom": 3.3, "centre_eV": -6.19, "lower_mark_eV": -8.3, "upper_mark_eV": -3.5}, "N 2p": {"electrons_per_atom": 4.2, "centre_eV": -6.95, "lower_mark_eV": -8.9, "upper_mark_eV": -3.7}}, "states_at_the_fermi_level_per_eV_per_atom": 0.4, "mean_states_per_eV_per_atom_in_ranges_from_the_fermi_level": {"−1.5 to 0 eV": 0.31, "−0.3 to 0 eV": 0.34, "0 to 0.3 eV": 0.41, "0 to 1.5 eV": 0.5}, "shares_at_the_fermi_level_percent": {"Ta 5d": 77, "N 2p": 14, "C 2p": 2, "the rest": 6}, "states_at_the_fermi_level_per_eV_per_atom_of_its_element": {"Ta 5d": 0.62, "C 2p": 0.15, "N 2p": 0.13}}, "ground_state": {"method": "r²SCAN", "program": "our DFT code", "energy_above_hull_meV_per_atom": 325, "magnetic_order": "none"}, "notes_on_the_results": {"notes": ["Within 1.5 eV of the Fermi level the density of states, per eV and atom and averaged over about 0.1 eV, is highest (0.68) at the upper end of that range. Within 1.5 eV of the Fermi level it is lowest (0.25) at the lower end of that range."]}, "run_times": {"this_property": ["Our DFT code, r²SCAN single point with density of states (16 atoms, 7×7×7 k-mesh, 13×13×13 k-mesh for the density of states): 11 s on 16 vCPUs (AMD EPYC)."]}}